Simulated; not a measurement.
{"formula": "C12H10Cl2HgN2O4", "space_group": "P-1", "property": "lattice thermal conductivity", "of": {"temperature_K": 300}, "method": {"name": "the phonons' Boltzmann equation with three-phonon, four-phonon and isotope scattering, and wave-like tunnelling between branches, on forces from r²SCAN+rVV10", "program": "The DFT code, phono3py 4.13 and FourPhonon 1.3, with our own scripts for the force constants", "known_error": "In our tests near 300 K, some in PBEsol, crystals that were too anharmonic for this method or had imaginary modes came out at 0.3 to 4 times the measured value."}, "notes": ["An element's sites are numbered in the order in which the structure lists them.", "Wavevectors q are in the reciprocal axes of the conventional cell.", "The values leave out spin–orbit coupling.", "The remaining notes are on the crystal's structure and ground state.", "The gap in r²SCAN+rVV10 is typically 20 to 30% too narrow, by our tests."], "caution": "Some of these results are doubtful; see the notes after them.", "structure": {"cell": {"a": 3.726, "b": 6.483, "c": 14.311, "alpha": 98.81, "beta": 96.02, "gamma": 96.58}, "sites": [["N", "2i", 0.063, 0.22, 0.1547], ["H", "2i", 0.0647, 0.5219, 0.4089], ["H", "2i", 0.1355, 0.5282, 0.8958], ["H", "2i", 0.1411, 0.3217, 0.7345], ["H", "2i", 0.2606, -0.0189, 0.2154], ["H", "2i", 0.388, 0.1484, 0.536], ["Hg", "1a", 0, 0, 0], ["C", "2i", 0.0641, 0.4381, 0.3373], ["C", "2i", 0.0455, 0.5891, 0.8322], ["C", "2i", 0.0484, 0.475, 0.7417], ["C", "2i", 0.1728, 0.1354, 0.2299], ["C", "2i", 0.1786, 0.2391, 0.3228], ["C", "2i", 0.3113, 0.1338, 0.4012], ["O", "2i", 0.2777, 0.2293, 0.4871], ["O", "2i", 0.4463, 0.9683, 0.386], ["Cl", "2i", 0.4667, 0.7672, 0.0681]], "relaxed_in": "r²SCAN+rVV10", "starting_structure": "a measured one from the Crystallography Open Database"}, "values": {"conductivity_W_per_m_K": null}, "ground_state": {"method": "r²SCAN+rVV10", "program": "dft", "energy_above_hull_meV_per_atom": 214, "magnetic_order": "none"}, "notes_on_the_results": {"notes": ["The conductivity isn't settled, since the calculation gives its phonons a mean width of 22.6% of their frequencies, counting none as over 100%, which is too wide for the method, whose limit is 8%. That width may be the method's error, since the crystal has stiff bonds, with phonons up to 3194 cm⁻¹, and where such bonds swing, as in a molecular ion, this method can overstate four-phonon scattering. Without four-phonon scattering, whose calculated rates are unsure once they are so high, the mean width would be 3.8%. The fitted force constants give no imaginary phonon.", "Much of the heat would pass by tunnelling between modes, which this method overestimates in a crystal of weakly bound layers, chains or molecules. The solution itself came to 1.26 W/(m K), as a mean over directions. That and the figures below may be far off, and count as no values. In our tests, crystals that were too anharmonic mostly came out at 0.4 to 0.9 times their measured conductivities, but CuI at 4 times. The force constants were fitted to the forces in 142 randomly displaced supercells, with Born charges found by perturbation theory with r²SCAN.", "By direction, the solution came to 0.69 W/(m K) along a, 1.69 along b and 1.52 along c, and its principal values are 0.29, 1.51 and 1.98. The lowest lies 24° from the normal to b and c. The lowest isn't settled, since much of it is tunnelling between modes, which this method overestimates across weakly bound layers or chains. The middle principal value, 1.51, may be too high, since 83% of it is tunnelling between modes, which this method overestimates across weakly bound chains or molecules.", "The heat capacity is 1.63 MJ/(m³ K). In displacements as large as classical thermal motion's, the cubic forces are 13% of the harmonic ones. The strongest bonds set that figure, which says little of a loosely held atom. Over all the modes, most of which carry little heat, the phonons' widths are on average 22.6% of their frequencies, and would be 3.8% without four-phonon scattering. Four-phonon collisions make 38% of the scattering of those that carry the heat.", "Half of the heat is carried by phonons below 30 cm⁻¹, and nine tenths below 85, in a spectrum that reaches 3194 and whose widest gap runs from 1709 to 2735. Half is carried by free paths of over 6.7 nm, in modes that hold 0.79% of the heat capacity. Half is carried by phonons that are faster than 1.7 km/s, and half by those that live longer than 3.1 ps. These medians follow whichever modes still carry the heat, so more scattering can raise them.", "By frequency, in steps of 20 cm⁻¹ from zero, the shares of the heat are 22, 49, 16, 3, 1, 2, 2 and 1%, with 4% above 160. By branch, counted from the lowest at each wavevector, the first 6 carry 21, 32, 9, 18, 7 and 1%, and the other 87 together 12%.", "These are the 8 modes with the largest shares of the heat on this mesh of 165 wavevectors, each with its number of equivalent wavevectors, its frequency, speed and lifetime, and their joint share: branch 4 at q = (0, 0, 1/3), ×2, 35 cm⁻¹, 4.2 km/s, 3.9 ps, 5.9%; branch 2 at q = (1/11, 0, 0), ×2, 15 cm⁻¹, 2.8 km/s, 6.3 ps, 4.3%; branch 1 at q = (1/11, 0, 0), ×2, 10 cm⁻¹, 1.7 km/s, 15 ps, 3.8%; branch 4 at q = (0, 1/5, 0), ×2, 30 cm⁻¹, 3.4 km/s, 2.4 ps, 3.2%; branch 2 at q = (1/11, 1/5, 0), ×2, 20 cm⁻¹, 2.2 km/s, 7.6 ps, 3.0%; branch 1 at q = (0, 1/5, 0), ×2, 16 cm⁻¹, 1.5 km/s, 10 ps, 2.7%; branch 2 at q = (1/11, 0, −1/3), ×2, 20 cm⁻¹, 2.9 km/s, 3.4 ps, 2.5%; branch 3 at q = (1/11, 0, 0), ×2, 24 cm⁻¹, 2.7 km/s, 3.4 ps, 2.1%. The modes nearest Γ also stand for the longer waves that the mesh misses, so their shares, and those of the lowest frequencies, depend on the mesh. The four-phonon rates are sampled at random, so the lifetime and share of a mode that is scattered mostly that way can be far off.", "It would be 25% higher without four-phonon scattering, the same with one isotope of each element, and the same by relaxation times. Tunnelling between modes gives 77% of it, or 0.97 W/(m K), which is left out of the shares of the heat above. Our own correction for the longest sound waves, which phono3py's mesh samples poorly, gives 4% of the conductivity. In grains of 100 nm, whose walls scatter every phonon, it is 1.24 W/(m K), or 98% as much. That includes 0.97 W/(m K) of tunnelling, which was calculated again with the walls' scattering added to the modes' widths. Of the heat in those grains, tunnelling aside, half is carried below 31 cm⁻¹ and nine tenths below 97, and the lowest three branches carry 61%. Tunnelling isn't calculated again for the mean values without four-phonon scattering and with one isotope of each element, but is held at 0.97 W/(m K).", "By the fitted force constants, the lowest optical mode at Γ is 22 cm⁻¹, with 34% of its kinetic energy on O (20% on O1 and 13% on O2), 32% on Hg and 26% on C (10% on C6); and the lowest mode of the waves that double the cell, at q = (0, 0, 1/2), is 9 cm⁻¹, with 62% of its kinetic energy on Hg, 19% on Cl and 12% on C. Under 40 cm⁻¹ the fit can be off by tens of cm⁻¹, and can hide a weak instability. A mode can be low because its atoms are heavy, so these shares needn't show which atom is held most loosely.", "At 300 K its phonons are strongly damped. Heat then also shifts their frequencies, which is left out, and can change the value by a third or more. The widths and the four-phonon share may be too high, and the conductivity too low, since the crystal has stiff bonds, with phonons up to 3194 cm⁻¹, and where such bonds swing, as in a molecular ion, this method can overstate four-phonon scattering. Hydrogen's zero-point motion is large, and its effect on the force constants is left out. In our test, r²SCAN gave LiH 1.5 times its measured conductivity, and NaH 3 times a pressed pellet's.", "In its harmonic spectrum, by frozen waves, a mode at Γ or on the zone's boundary is too soft, beside the calculation's noise, to be sure of its frequency or that it's real.", "The remaining notes are on the crystal's structure and ground state.", "Its volume ends 7% smaller than in the measured structure from which it began. The calculation leaves out thermal and zero-point expansion."]}, "run_times": {"this_property": ["Drawing of randomly displaced supercells: 5 s on 4 vCPUs (AMD EPYC).", "r²SCAN+rVV10 single point, 146 runs: from 5 s (93 atoms, 4 k-points) to 30 s (155 atoms, 4 k-points) on 16 vCPUs, summing to 31 min.", "r²SCAN DFPT permittivity and Born charges with their ground state (31 atoms, 48 k-points, further k-points of its own for the field's response): 16 s on 16 vCPUs (AMD EPYC).", "phono3py and FourPhonon, phonon Boltzmann transport with three-phonon scattering and randomly sampled four-phonon processes, after a fit of force constants to given forces (31 atoms, 165 three-phonon q-points): 28 min on 32 vCPUs (AMD EPYC).", "Together these used 23 vCPU-hours."]}}